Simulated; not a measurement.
{"formula": "K2InGaF6", "space_group": "R-3", "property": "band gap", "method": {"name": "HSE06, without phonons or spin–orbit coupling, but for the values that name the coupling", "program": "dft"}, "notes": ["Coordinates of k are in the reciprocal axes of the conventional cell."], "values": {"band_gap_eV": 4.53, "gap_type": "indirect", "valence_top_at": "zone-boundary point k = (0, 0.5, 1)", "conduction_bottom_at": "zone-boundary point k = (0, 0, 1.5)", "least_direct_gap_eV": 4.78, "least_direct_gap_at": "zone-boundary point k = (0, 0, 1.5)", "band_gap_with_spin_orbit_eV": 4.51}, "structure": {"cell": {"a": 6.357, "c": 14.447}, "sites": [["K", "6c", 0, 0, 0.2606], ["In", "3a", 0, 0, 0], ["Ga", "3b", 0, 0, 0.5], ["F", "18f", 0.0415, 0.2622, 0.5764]], "relaxed_in": "r²SCAN", "starting_structure": "a calculated one from the Alexandria database"}, "ground_state": {"method": "r²SCAN", "program": "dft", "energy_above_hull_meV_per_atom": 66, "band_gap_eV": 3.82, "magnetic_order": "none"}, "notes_on_the_results": {"notes": ["The gap with spin–orbit coupling is HSE06's, less the 0.02 eV that the coupling takes from the gap in r²SCAN on this structure."], "on_the_method": {"known_error": "In our tests on ten ionic halides to which it gave 4 to 6 eV, HSE06 was 1.1 to 2.6 eV narrower than the measured band gap."}}, "run_times": {"this_property": ["HSE06 single point with band energies, 2 runs (10 atoms, 3×3×3 k-mesh): 11 s (bands at 1 k-point) and 12 s (bands at 3 k-points) on 16 vCPUs (Intel Xeon).", "r²SCAN+SOC single point with band energies (10 atoms, 4×4×4 k-mesh, with a search for the band edges over many further k-points): 10 s on 16 vCPUs (Intel Xeon).", "Together these used 8.8 vCPU-minutes.", "Of these, the runs added for a study of the band edges with spin–orbit coupling (methods run: r²SCAN+SOC) used 2.7 vCPU-minutes.", "A calculation may also rest on runs that weren't added for it."]}}